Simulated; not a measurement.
{"formula": "RbAgPaTe3", "space_group": "P2_1/m", "property": "electric field gradients and quadrupole couplings", "method": {"name": "r²SCAN+rVV10", "program": "dft", "known_error": "In our tests on 74 crystals, none a known magnet or with a U, 83 quadrupole couplings lay typically 10% from the measured ones, but small ones can be far off, and in four salts with nearly degenerate d orbitals Fe's Mössbauer splittings were mostly 1.6 to 3 times too large."}, "notes": ["The gradients are for atoms at rest. Vzz is the tensor's principal value of largest size. A coupling is the size of eQVzz/h, for the isotope's tabulated quadrupole moment Q (Stone, IAEA, INDC(NDS)-0833, 2021). A site's number counts its element's sites in the structure's order.", "Spin–orbit coupling is left out, which can move the gradients at and beside Pa and Te. In our tests it moved some heavy elements' by next to nothing, and Bi's in Bi₂Se₃ by over half.", "The gradients are those of the magnetic state, whose order, uneven filling of the orbitals or slight distortion can give a site a gradient or an asymmetry that the structure's symmetry forbids. Where it makes a site's atoms differ, the largest is given. An NQR line leaves out the hyperfine field of that order, which would split it.", "The remaining notes are on the crystal's structure and ground state.", "Few compounds of Pa have been made, so a missing competing phase is likelier than usual.", "A partly filled 5f shell has several states in r²SCAN, and a calculation can end in one that is up to 0.1 eV per atom above the lowest, with another gap and another ranking of the magnetic orders.", "With moments on an open 5f shell, the gap in r²SCAN+rVV10 was typically one to two thirds of HSE06's in our tests, both without spin–orbit coupling, which may narrow them.", "With spin–orbit coupling a gap in r²SCAN+rVV10 is usually too narrow, so it needn't be nearer the real one than the gap without.", "r²SCAN+rVV10 can choose the wrong magnetic order, or give one to a crystal that really has none."], "caution": "Some of these results are doubtful; see the notes after them.", "values": {"sites": {"Rb": {"Vzz_1e21_V_per_m2": -0.83, "asymmetry": 0.51, "Vzz_axis": "at 46° to its shortest bond (to Te)", "isotope": "87Rb", "quadrupole_coupling_size_MHz": 2.67, "highest_NQR_line_MHz": 1.39}, "Ag": {"Vzz_1e21_V_per_m2": 2.43, "asymmetry": 0.44}, "Pa": {"Vzz_1e21_V_per_m2": null}, "Te1": {"Vzz_1e21_V_per_m2": 15.0, "asymmetry": 0.14}, "Te2": {"Vzz_1e21_V_per_m2": -21.0, "asymmetry": 0.59}, "Te3": {"Vzz_1e21_V_per_m2": -1.51, "asymmetry": 0.53}}}, "structure": {"cell": {"a": 9.603, "b": 4.515, "c": 10.45, "beta": 108.61}, "sites": [["Rb", "2e", 0.2854, 0.25, 0.2428], ["Ag", "2e", 0.4198, 0.25, 0.9107], ["Pa", "2e", 0.8119, 0.25, 0.3387], ["Te", "2e", 0.3947, 0.25, 0.6316], ["Te", "2e", 0.7368, 0.25, 0.0365], ["Te", "2e", 0.9595, 0.25, 0.6547]], "relaxed_in": "r²SCAN+rVV10", "starting_structure": "a calculated one, made by putting other elements into a structure from the Materials Project or the Crystallography Open Database and relaxing it with the learned potential PET-OMat"}, "ground_state": {"method": "r²SCAN+rVV10", "program": "dft", "energy_above_hull_meV_per_atom": 30, "magnetic_order": "antiferromagnetic"}, "notes_on_the_results": {"notes": ["In 10²¹ V/m², Vzz comes out as −8.68 (asymmetry 0.83) at Pa. That isn't given as a value, since the f shell may be partly filled, and this calculation can't be relied on for which of its orbitals are filled.", "Where the asymmetry is near 1, Vzz's sign and axis say little.", "The remaining notes are on the crystal's structure and ground state.", "The crystal's relaxation moved far from the starting structure.", "The crystal lies 30 meV per atom above another structure of this formula, one from OQMD in space group Cmcm.", "The ground state's moments on protactinium are the spins alone, without the orbital moments that spin–orbit coupling brings. The real moments on protactinium, and their order, may be quite different, or they may vanish.", "The ground state's band edges weren't searched for again with spin–orbit coupling, so its gap with that may be too wide."]}, "run_times": {"this_property": ["r²SCAN+rVV10 single point with electric field gradients (24 atoms, 48 k-points, spin-polarised): 26 min on 32 vCPUs (Intel Xeon)."]}}